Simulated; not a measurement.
{"formula": "SbAsTe3", "space_group": "Pnma", "property": "band gap", "method": {"name": "HSE06, without phonons or spin–orbit coupling, but for the values that name the coupling", "program": "dft"}, "notes": ["HSE06's band edges were sought on its k-mesh, at points where the ground state's bands lie at or near their edges, and where its own levels pointed to a narrower gap. So a place that symmetry doesn't fix is usually taken from those bands, and is only rough.", "The change that spin–orbit coupling makes to the gap is from HSE06 made self-consistent with it.", "HSE06's band edges weren't searched for again with the coupling, so its gap with that may really be narrower.", "In our tests on 16 gaps under 4 eV, HSE06 with the coupling was 0.2 eV narrower than measured on average, and it can be 1 eV narrower in an ionic crystal.", "Coordinates of k are in the reciprocal axes of the conventional cell."], "caution": "The crystal's structure or ground state is in some doubt; see the notes after the results.", "values": {"band_gap_eV": 0.81, "gap_type": "indirect", "valence_top_at": "near k = (0, 0.12, 0)", "conduction_bottom_at": "zone-boundary point k = (0.5, 0, 0)", "least_direct_gap_eV": 0.91, "least_direct_gap_at": "near k = (0.42, 0, 0)", "band_gap_with_spin_orbit_eV": 0.67, "least_direct_gap_with_spin_orbit_eV": 0.72}, "structure": {"cell": {"a": 10.208, "b": 4.133, "c": 15}, "sites": [["Sb", "4c", 0.0382, 0.25, 0.1331], ["As", "4c", 0.1446, 0.25, 0.5488], ["Te", "4c", 0.0082, 0.25, 0.3818], ["Te", "4c", 0.1729, 0.25, 0.9683], ["Te", "4c", 0.2939, 0.25, 0.7107]], "relaxed_in": "r²SCAN+rVV10", "starting_structure": "a calculated one from the Alexandria database"}, "ground_state": {"method": "r²SCAN+rVV10", "program": "dft", "energy_above_hull_meV_per_atom": 11, "band_gap_eV": 0.6, "band_gap_with_spin_orbit_eV": 0.48, "magnetic_order": "none"}, "notes_on_the_results": {"notes": ["The remaining notes are on the crystal's structure and ground state.", "The ground state's band edges weren't searched for again with spin–orbit coupling, so its gap with that may be too wide."], "on_the_method": {"known_error": "In our tests on 27 semiconductors to which it gave under 1 eV, HSE06 missed the measured gap by 0.2 eV on average."}}, "run_times": {"this_property": ["HSE06 single point with band energies (20 atoms, 24 k-points, bands at 8 k-points): 74 s on 32 vCPUs (AMD EPYC).", "HSE06 single point with band energies (20 atoms, 6 k-points, bands at 4 k-points): 48 s on 16 vCPUs (AMD EPYC).", "HSE06+SOC single point with band energies (20 atoms, 6 k-points, bands at 4 k-points): 6.0 min on 16 vCPUs (AMD EPYC).", "Together these used 2.5 vCPU-hours."]}}